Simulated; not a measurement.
{"defect": "a vacancy of Ga", "place": "9.1 Å into the In₀.₅Ga₀.₅As from interface 2, the lower (110) face of In₀.₅Ga₀.₅As under Al₂O₃", "stack": "Al₂O₃ on In₀.₅Ga₀.₅As(110)", "series": ["the Ga vacancy in a stack of Al₂O₃ on In₀.₅Ga₀.₅As(110), by its depth at interface 1, the upper (110) face of In₀.₅Ga₀.₅As under Al₂O₃"], "model": "The clean cell has 262 atoms and is 11.8 × 12.5 Å in the plane. It repeats 18 Å of In₀.₅Ga₀.₅As and 12 Å of amorphous Al₂O₃, with no vacuum. The cell is a periodic stack of 18 Å of In₀.₅Ga₀.₅As(110), at its own r²SCAN lattice in the plane, and 12 Å of amorphous Al₂O₃, of about 3.2 g/cm³. The alloy is ordered, with In and Ga in alternate (110) planes, and Ga in the outer ones. The channel's two faces have 8 Ga–O, 4 As–Al, 2 Ga–H and 2 As–H bonds. The film has just enough oxygen to close every shell. The learned potentials NEP89 and PET-MAD melted the film and cooled it over about 110 ps, with restraints that kept the faces' chosen bonds, the layers and a small dipole, and kept it from crystallising. It was chosen from several such quenches for a clean gap and a weak field in the channel, in r²SCAN. r²SCAN made and undid 12 defects in it, to let it settle, and relaxed its atoms and its period. A real interface has many local structures, and this is only one model. Its faces' As was allowed to bond to the film's metal but not to O, which sets a large dipole. Six As and two Ga atoms there are threefold. In HSE06 the film's bands, and probably its defects' levels with them, lie 1.5 eV lower against the channel than on a cation-terminated (001) face, and the barrier for electrons is 1.2 eV in place of 2.8. Measured barriers are nearer the latter.", "method": "Plane-wave PAW DFT in our DFT code, with waves that fade out about a cutoff of 510 eV and end at 561, the one k-point (¼, ¼, ¼) and 0.01 eV of Gaussian smearing. The meta-GGA r²SCAN and the screened hybrid HSE06 each relaxed all the atoms, at a fixed lattice. The learned potential PET-MAD, which knows no charge, relaxed 70 starts near this site and proposed 32 forms. Rough neutral single points, and then the relaxed states' orbitals, suggested which charges could be stable with the Fermi level between about -0.2 and 1.2 eV on HSE06's scale below. No charge past ±4 was tried, nor past ±2 in a cell that differs from the clean one only by an O atom or an added H. r²SCAN relaxed the likeliest forms, and some that were built by rule, with the charge +3, +2, +1, 0, −1, −2 or −3. In each charge that it held, it also relaxed any new form among the lowest two that another learned potential found from those forms and 32 or more distortions. That search had two rounds, whose starts and forms are counted together, repeats included. The second had more and other distortions, and handed up to twice as many forms to r²SCAN. HSE06 relaxed the lowest of them and further starts, with the charge +3, +2, +1, 0, −1, −2 or −3. Each charge's lowest state was then solved again, in every functional, with a free spin and a search for lower electronic states. A charge counts only if it stays at the defect. Its periodic images are removed by this study's own solution of Komsa and Pasquarello's model, with a Gaussian charge and a fitted dipole between layers of calculated permittivity, lined up at the far atoms. As a check, HSE06 relaxed each state again in a cell of twice the area, without that search. A layer's band edges are calculated apart, in the same functional on a k-mesh, and lined up by the potential at its inner atoms. They are the bulk material's, and lack a thin layer's confinement, though a monolayer's are those of the lone sheet. A crystal's have r²SCAN's shift from spin–orbit coupling, which nothing else has, and a glass's lie in the tails of its bands. No energy has vibrations or temperature.", "known_errors": "Against 10 measured levels of dangling bonds at Si and SiC under SiO₂, HSE06 was 0.58 eV off on average (28% of the gap). That failed our check, as it did no better between like cases than predicting no change. On Si its +1/0 levels were on average 0.31 eV too low (28%), and its 0/−1 levels 0.13 eV too high (12%). On SiC those of a C adatom over a second-layer C, which may not be the measured centre, were 2.01 eV too high (62%). Against 46 measured levels of main-group defects in bulk crystals, placed in the middle of such stacks' channels, HSE06 gave a value for 43, and was 0.13 eV off on average (7% of the gap). That missed our marks, but beat predicting no change between like cases. Against 24 measured levels of transition metals placed likewise, HSE06 was 0.18 eV off on average (13% of the gap). That passed our check. Against 9 measured levels in insulators, which are less surely assigned, HSE06 gave a value for 7, and was 0.54 eV off on average (8% of the insulator's calculated gap), mostly too low. That missed our marks, but beat predicting no change between like cases. Against 36 measured valence offsets at insulators, HSE06 was 0.73 eV off on average (36% of their size), mostly too low. That missed our marks, but beat predicting no change between like cases. HSE06's isotropic hyperfine couplings were a median of 22% from 9 measured ones. That missed our marks, but beat predicting no change between like cases. This stack's HSE06 barrier for holes from In₀.₅Ga₀.₅As into amorphous Al₂O₃, as a mean over its interfaces, is 1.04 eV (39%) over one laboratory's measurement. This stack's HSE06 barrier for electrons from the valence edge of In₀.₅Ga₀.₅As into amorphous Al₂O₃, as a mean over its interfaces, is 1.63 eV (48%) under the median of 2 laboratories' measurements. A 4×4 k-mesh moved r²SCAN's formation energies of seven defects by up to 0.03 eV (about 1%) in a stack on Si that is 12 Å wide, and a Si vacancy's by 0.18 eV (about 5%) in one of 11 Å. The search for forms had one round unless the method says two, and it can miss a lower one, above all in a glass. After one round, a harder search put some charge over 0.1 eV lower in r²SCAN in 18 of 70 random defects, by 0.55 eV on average (19% of those formation energies) and up to 1.3. After two, a third round did so in 8 of 50 others, by 0.47 eV on average (23% of those formation energies) and up to 1.0. A state with fewer than two unpaired electrons had our DFT code's light search for lower electronic states, and its standard one lowered none of 180 such states. In 139 defects, VASP's r²SCAN levels on the same structures differed by 0.02 eV on average (0.8% of the first layer's HSE06 gap).", "notes": ["In HSE06's charge +3, +2, +1 and 0 a neighbouring As has moved into the vacant site and left its own, which makes another defect. So a level between such a charge and another joins two different defects.", "At a level outside the gap of In₀.₅Ga₀.₅As, one of the two charges would in time give its carrier to those bands. It stays at the defect here, since this thin cell's gap is wider or its own atoms hold it.", "In TASK charge −1 has another spin than in HSE06.", "In r²SCAN charge −1 has another spin than in HSE06."], "conventions": "Edges, levels and orbitals count from each functional's own valence edge of In₀.₅Ga₀.₅As, where that layer comes nearest to the defect. A formation energy has the Fermi level there, and exchanges atoms with α-Ga. A solid element has its r²SCAN structure, a dense k-mesh, and no spin unless it's Cr, Mn, Fe, Co or Ni. A hybrid's energy for a metal is a doubtful zero, as the program often warned there of an unstable state, and its search lowered Co and Ni by 0.1 to 0.3 eV an atom. Atoms keep their numbers in the clean stack. The near atoms' places count from the defect's centre, with z across the layers. Each is at its periodic image nearest that, so a bond may cross the cell's edge. An IAO charge is an atom's charge in our DFT code's intrinsic atomic orbitals. A distortion includes any shift of whole layers against each other, which so small a cell can exaggerate.", "the_site_in_the_clean_stack_in_HSE06": {"atoms": [{"atom": "Ga56", "bonds_angstrom": ["As 2.482", "As 2.483", "As 2.484", "As 2.489"], "bond_angles_degrees": [106.8, 107.5, 107.6, 108.1, 112.9, 114.0], "iao_charge": 0.1}], "distances_between_its_neighbours_angstrom": [3.99, 4.0, 4.01, 4.03, 4.14, 4.17]}, "band_edges_eV": {"HSE06": {"In₀.₅Ga₀.₅As": {"valence": 0.0, "conduction": 0.52}, "amorphous Al₂O₃": {"valence": -3.37, "conduction": 2.07}}, "HISS": {"In₀.₅Ga₀.₅As": {"valence": 0.0, "conduction": 0.84}, "amorphous Al₂O₃": {"valence": -3.93, "conduction": 2.58}}, "TASK": {"In₀.₅Ga₀.₅As": {"valence": 0.0, "conduction": 0.83}, "amorphous Al₂O₃": {"valence": -2.97, "conduction": 3.15}}, "r²SCAN": {"In₀.₅Ga₀.₅As": {"valence": 0.0, "conduction": 0.19}, "amorphous Al₂O₃": {"valence": -2.73, "conduction": 1.64}}, "G₀W₀ from HSE06, in the bulk crystal, on HSE06's scale, with no like correction to the defect's levels": {"known_error": "G₀W₀'s edges aren't shown to be better than the hybrids'. It has no vertex terms or vibrations, its gap of Si is 1.41 eV, or 26% over the 1.12 measured at room temperature, and a start from r²SCAN made seven crystals' gaps 6 to 15% narrower.", "In₀.₅Ga₀.₅As": {"valence": -0.53, "conduction": 0.14}}}, "lowest held charges as the Fermi level rises through the gap of In₀.₅Ga₀.₅As": {"HSE06": ["+1", "−3"], "HISS": ["+1", "−3"], "TASK": ["+1", "−3"], "r²SCAN": ["+1"]}, "charge_transition_levels": [{"charges": "+3/+2", "eV": {"HSE06": 0.11, "HISS": 0.28, "TASK": -0.15, "r²SCAN": -0.18}, "against In₀.₅Ga₀.₅As": {"in the gap": ["HSE06", "HISS"], "under the valence edge": ["TASK", "r²SCAN"]}, "in_HSE06": {"both_charges_can_be_the_lowest": false, "from the edges of In₀.₅Ga₀.₅As, eV": {"over_valence": 0.11, "under_conduction": 0.41}, "from the edges of amorphous Al₂O₃, eV": {"over_valence": 3.48, "under_conduction": 1.96}, "at the fixed atoms of charge +3": {"vertical_level_eV": 0.58, "relaxation_energy_eV": 0.47}, "at the fixed atoms of charge +2": {"vertical_level_eV": -0.46, "relaxation_energy_eV": 0.57}, "eV in a cell of twice the area": 0.09}}, {"charges": "+3/+1", "eV": {"HSE06": -0.18, "HISS": -0.05, "TASK": -0.55, "r²SCAN": -0.41}, "against In₀.₅Ga₀.₅As": {"under the valence edge": ["HSE06", "HISS", "TASK", "r²SCAN"]}, "in_HSE06": {"both_charges_can_be_the_lowest": true, "mass_weighted_distortion_angstrom_root_u": 33.0, "note": "The two charges differ in their bonds, so the distortion and any relaxation energy include that rebonding, which may have a barrier.", "from the edges of In₀.₅Ga₀.₅As, eV": {"over_valence": -0.18, "under_conduction": 0.7}, "from the edges of amorphous Al₂O₃, eV": {"over_valence": 3.19, "under_conduction": 2.25}, "eV in a cell of twice the area": -0.17}}, {"charges": "+2/+1", "eV": {"HSE06": -0.48, "HISS": -0.37, "TASK": -0.96, "r²SCAN": -0.65}, "against In₀.₅Ga₀.₅As": {"under the valence edge": ["HSE06", "HISS", "TASK", "r²SCAN"]}, "in_HSE06": {"both_charges_can_be_the_lowest": false, "mass_weighted_distortion_angstrom_root_u": 32.1, "note": "The two charges differ in their bonds, so the distortion and any relaxation energy include that rebonding, which may have a barrier.", "from the edges of In₀.₅Ga₀.₅As, eV": {"over_valence": -0.48, "under_conduction": 0.99}, "from the edges of amorphous Al₂O₃, eV": {"over_valence": 2.89, "under_conduction": 2.54}, "at the fixed atoms of charge +2": {"vertical_level_eV": 0.23, "relaxation_energy_eV": 0.71}, "eV in a cell of twice the area": -0.43}}, {"charges": "+1/0", "eV": {"HSE06": 0.82, "HISS": 1.03, "TASK": 0.72, "r²SCAN": 0.56}, "against In₀.₅Ga₀.₅As": {"over the conduction edge": ["HSE06", "HISS", "r²SCAN"], "in the gap": ["TASK"]}, "in_HSE06": {"both_charges_can_be_the_lowest": false, "from the edges of In₀.₅Ga₀.₅As, eV": {"over_valence": 0.82, "under_conduction": -0.3}, "from the edges of amorphous Al₂O₃, eV": {"over_valence": 4.19, "under_conduction": 1.25}, "at the fixed atoms of charge +1": {"vertical_level_eV": 1.24, "relaxation_energy_eV": 0.42}, "at the fixed atoms of charge 0": {"vertical_level_eV": 0.41, "relaxation_energy_eV": 0.41}, "eV in a cell of twice the area": 0.8}}, {"charges": "+1/−3", "eV": {"HSE06": 0.5, "HISS": 0.67, "TASK": 0.42, "r²SCAN": 0.29}, "against In₀.₅Ga₀.₅As": {"in the gap": ["HSE06", "HISS", "TASK"], "over the conduction edge": ["r²SCAN"]}, "in_HSE06": {"both_charges_can_be_the_lowest": true, "mass_weighted_distortion_angstrom_root_u": 25.5, "note": "The two charges differ in their bonds, so the distortion and any relaxation energy include that rebonding, which may have a barrier.", "from the edges of In₀.₅Ga₀.₅As, eV": {"over_valence": 0.5, "under_conduction": 0.02}, "from the edges of amorphous Al₂O₃, eV": {"over_valence": 3.87, "under_conduction": 1.56}, "eV in a cell of twice the area": 0.48}}, {"charges": "0/−1", "eV": {"HSE06": 0.58, "HISS": 0.68, "TASK": 0.4, "r²SCAN": 0.22}, "against In₀.₅Ga₀.₅As": {"over the conduction edge": ["HSE06", "r²SCAN"], "in the gap": ["HISS", "TASK"]}, "in_HSE06": {"both_charges_can_be_the_lowest": false, "mass_weighted_distortion_angstrom_root_u": 24.5, "note": "The two charges differ in their bonds, so the distortion and any relaxation energy include that rebonding, which may have a barrier.", "from the edges of In₀.₅Ga₀.₅As, eV": {"over_valence": 0.58, "under_conduction": -0.06}, "from the edges of amorphous Al₂O₃, eV": {"over_valence": 3.95, "under_conduction": 1.49}, "at the fixed atoms of charge 0": {"vertical_level_eV": 1.08, "relaxation_energy_eV": 0.5}, "eV in a cell of twice the area": 0.54}}, {"charges": "−1/−2", "eV": {"HSE06": 0.24, "HISS": 0.36, "TASK": 0.13, "r²SCAN": 0.04}, "against In₀.₅Ga₀.₅As": {"in the gap": ["HSE06", "HISS", "TASK", "r²SCAN"]}, "in_HSE06": {"both_charges_can_be_the_lowest": false, "mass_weighted_distortion_angstrom_root_u": 11.1, "that without the shift of the whole In₀.₅Ga₀.₅As against the rest": 9.7, "note": "The two charges differ in their bonds, so the distortion and any relaxation energy include that rebonding, which may have a barrier.", "note_on_the_distortion": "Its largest move is H110's, about 10 Å from the defect, and may be a rearrangement of the stack's own. The atoms within 5 Å of the defect give 6.3 Å√u.", "from the edges of In₀.₅Ga₀.₅As, eV": {"over_valence": 0.24, "under_conduction": 0.28}, "from the edges of amorphous Al₂O₃, eV": {"over_valence": 3.6, "under_conduction": 1.83}, "at the fixed atoms of charge −2": {"vertical_level_eV": 0.05, "relaxation_energy_eV": 0.19}, "eV in a cell of twice the area": 0.32}}, {"charges": "−2/−3", "eV": {"HSE06": 0.38, "HISS": 0.61, "TASK": 0.41, "r²SCAN": 0.35}, "against In₀.₅Ga₀.₅As": {"in the gap": ["HSE06", "HISS", "TASK"], "over the conduction edge": ["r²SCAN"]}, "in_HSE06": {"both_charges_can_be_the_lowest": false, "mass_weighted_distortion_angstrom_root_u": 9.4, "note": "The two charges differ in their bonds, so the distortion and any relaxation energy include that rebonding, which may have a barrier.", "note_on_the_distortion": "Its largest move is H110's, about 10 Å from the defect, and may be a rearrangement of the stack's own. The atoms within 5 Å of the defect give 4.5 Å√u.", "from the edges of In₀.₅Ga₀.₅As, eV": {"over_valence": 0.38, "under_conduction": 0.14}, "from the edges of amorphous Al₂O₃, eV": {"over_valence": 3.75, "under_conduction": 1.69}, "at the fixed atoms of charge −2": {"vertical_level_eV": 0.76, "relaxation_energy_eV": 0.38}, "eV in a cell of twice the area": 0.26}}], "U = E(q+1) + E(q−1) − 2E(q), in eV, by q": {"+2": {"HSE06": -0.58, "HISS": -0.65, "TASK": -0.81, "r²SCAN": -0.47}, "+1": {"HSE06": 1.3, "HISS": 1.4, "TASK": 1.68, "r²SCAN": 1.21}, "0": {"HSE06": -0.24, "HISS": -0.34, "TASK": -0.32, "r²SCAN": -0.33}, "−1": {"HSE06": -0.34, "HISS": -0.33, "TASK": -0.27, "r²SCAN": -0.18}, "−2": {"HSE06": 0.14, "HISS": 0.25, "TASK": 0.28, "r²SCAN": 0.31}}, "charge_states": [{"charge": "+3", "formation_energy_eV": {"HSE06": 3.07, "HISS": 3.1, "r²SCAN": 3.7}, "in_HSE06": {"net_spin_moment_mu_B": 0, "atoms": [{"atom": "As55", "bonds_angstrom": {"As68": 2.503, "Ga59": 2.546, "In72": 2.657, "In43": 2.661}, "bond_angles_degrees": [105.9, 107.8, 108.4, 109.6, 110.2, 114.7], "iao_charge": -0.09, "iao_charge_in_the_clean_stack": -0.17}, {"atom": "As68", "bonds_angstrom": {"As45": 2.464, "As57": 2.503, "As55": 2.503}, "bond_angles_degrees": [103.6, 103.9, 105.7], "iao_charge": 0.11, "iao_charge_in_the_clean_stack": -0.17}, {"atom": "As57", "bonds_angstrom": {"As68": 2.503, "Ga58": 2.544, "In46": 2.646, "In67": 2.653}, "bond_angles_degrees": [104.5, 108.1, 109.6, 109.8, 110.2, 114.5], "iao_charge": -0.09, "iao_charge_in_the_clean_stack": -0.17}, {"atom": "As45", "bonds_angstrom": {"As68": 2.464, "Ga34": 2.516, "In40": 2.646, "In37": 2.652}, "bond_angles_degrees": [103.7, 106.2, 106.4, 109.2, 109.9, 120.0], "iao_charge": -0.08, "iao_charge_in_the_clean_stack": -0.17}, {"atom": "In61", "bonds_angstrom": {"As51": 2.558, "As73": 2.565, "As70": 2.585}, "bond_angles_degrees": [115.2, 118.3, 119.6], "iao_charge": 0.38, "iao_charge_in_the_clean_stack": 0.24}, {"atom": "In66", "bonds_angstrom": {"As49": 2.569, "As77": 2.571, "As71": 2.581}, "bond_angles_degrees": [115.5, 118.4, 119.5], "iao_charge": 0.38, "iao_charge_in_the_clean_stack": 0.24}, {"atom": "Ga82", "bonds_angstrom": {"As93": 2.4, "As79": 2.408, "As83": 2.429}, "bond_angles_degrees": [118.6, 118.8, 119.3], "iao_charge": 0.23, "iao_charge_in_the_clean_stack": 0.11}], "distances_across_the_defect_angstrom": {"As68–As45": 2.46, "As68–As57": 2.5, "As55–As68": 2.5, "As55–As45": 3.9, "As57–As45": 3.91, "As55–As57": 3.99}, "new_bonds_angstrom": {"As45–As68": 2.46, "As55–As68": 2.5, "As57–As68": 2.5, "Ga104–O193": 2.11}, "broken_bonds_angstrom": {"In61–As68": 4.44, "In66–As68": 4.45, "As68–Ga82": 4.69}, "largest_move_of_a_host_atom_angstrom": {"within 5 Å": 2.37, "beyond": 0.29}, "localised_orbitals": [{"eV": 0.52, "spin": "both", "filling": 0.0, "share_on_the_near_atoms": 0.62, "largest_shares": {"In66": 0.15, "In61": 0.14, "As68": 0.08, "Ga82": 0.07}}], "included_correction_for_periodic_images_eV": 0.36, "near_atoms_angstrom": {"As68": [0.19, -0.01, 0.02], "As55": [-1.32, 1.98, -0.09], "As57": [-1.32, -2.01, -0.07], "As45": [1.3, -0.02, -2.18], "In72": [-2.9, 2.02, 2.05], "In67": [-2.92, -2.02, 2.05], "Ga59": [0.05, 4.12, -0.08], "Ga58": [0.05, -4.15, -0.11], "In46": [-2.97, -2.05, -2.14], "In43": [-2.94, 2.03, -2.2], "In37": [2.93, 2.07, -2.2], "In40": [2.94, -2.09, -2.17], "Ga34": [-0.07, -0.02, -4.29], "In66": [3.3, 2.43, 2.07], "In61": [3.3, -2.45, 2.04], "Ga82": [-0.28, 0.02, 4.68], "As70": [1.34, -4.14, 2.02], "As71": [1.34, 4.12, 2.07], "As79": [-1.4, -2.05, 4.18], "As83": [-1.4, 2.12, 4.2], "As31": [-1.42, -2.11, -4.21], "As49": [4.58, 2.06, -0.12], "As51": [4.6, -2.07, -0.12], "As93": [1.5, 0.0, 6.29], "As77": [4.65, 2.05, 4.22], "As73": [4.64, -2.11, 4.2]}}, "change of HSE06's formation energy in a cell of twice the area, eV": 0.03, "higher_forms_without_the_electronic_search": {"r²SCAN": [{"eV_higher": 0.1, "net_spin_moment_mu_B": 0, "new_bonds_angstrom": {"As45–As57": 2.51, "As55–As57": 2.47, "As57–As68": 2.51}, "broken_bonds_angstrom": {"In46–As57": 4.37, "As57–Ga58": 4.58, "As57–In67": 4.42}}, {"eV_higher": 0.16, "net_spin_moment_mu_B": 0, "new_bonds_angstrom": {"As45–As55": 2.51, "As55–As57": 2.47, "As55–As68": 2.5}, "broken_bonds_angstrom": {"In43–As55": 4.39, "As55–Ga59": 4.58, "As55–In72": 4.42}}, {"eV_higher": 0.19, "net_spin_moment_mu_B": 0, "new_bonds_angstrom": {"As45–As55": 2.51, "As45–As57": 2.52, "As45–As68": 2.47}, "broken_bonds_angstrom": {"Ga34–As45": 4.64, "In37–As45": 4.44, "In40–As45": 4.41}}]}}, {"charge": "+2", "formation_energy_eV": {"HSE06": 3.18, "HISS": 3.38, "r²SCAN": 3.52}, "in_HSE06": {"net_spin_moment_mu_B": 1, "atoms": [{"atom": "As55", "bonds_angstrom": {"As68": 2.509, "Ga59": 2.547, "In43": 2.655, "In72": 2.659}, "bond_angles_degrees": [105.5, 107.9, 109.4, 109.7, 109.7, 114.4], "iao_charge": -0.1, "iao_charge_in_the_clean_stack": -0.17}, {"atom": "As68", "bonds_angstrom": {"As45": 2.471, "As55": 2.509, "As57": 2.509}, "bond_angles_degrees": [103.9, 104.3, 106.0], "iao_charge": 0.13, "iao_charge_in_the_clean_stack": -0.17}, {"atom": "As57", "bonds_angstrom": {"As68": 2.509, "Ga58": 2.543, "In46": 2.641, "In67": 2.656}, "bond_angles_degrees": [104.2, 109.1, 109.6, 109.7, 109.8, 114.3], "iao_charge": -0.1, "iao_charge_in_the_clean_stack": -0.17}, {"atom": "As45", "bonds_angstrom": {"As68": 2.471, "Ga34": 2.507, "In40": 2.65, "In37": 2.658}, "bond_angles_degrees": [103.3, 106.0, 106.2, 110.2, 110.6, 119.3], "iao_charge": -0.09, "iao_charge_in_the_clean_stack": -0.17}, {"atom": "In66", "bonds_angstrom": {"As49": 2.627, "As77": 2.629, "As71": 2.677}, "bond_angles_degrees": [107.1, 107.3, 108.8], "iao_charge": 0.2, "iao_charge_in_the_clean_stack": 0.24}, {"atom": "In61", "bonds_angstrom": {"As51": 2.599, "As73": 2.608, "As70": 2.66}, "bond_angles_degrees": [108.7, 109.3, 110.8], "iao_charge": 0.23, "iao_charge_in_the_clean_stack": 0.24}, {"atom": "Ga82", "bonds_angstrom": {"As93": 2.406, "As79": 2.413, "As83": 2.432}, "bond_angles_degrees": [118.3, 118.4, 118.8], "iao_charge": 0.21, "iao_charge_in_the_clean_stack": 0.11}], "distances_across_the_defect_angstrom": {"As68–As45": 2.47, "As55–As68": 2.51, "As68–As57": 2.51, "As55–As45": 3.92, "As57–As45": 3.93, "As55–As57": 4.01}, "new_bonds_angstrom": {"As45–As68": 2.47, "As55–As68": 2.51, "As57–As68": 2.51, "Ga104–O193": 2.13}, "broken_bonds_angstrom": {"In61–As68": 4.06, "In66–As68": 4.0, "As68–Ga82": 4.64}, "largest_move_of_a_host_atom_angstrom": {"within 5 Å": 2.36, "beyond": 0.27}, "hirshfeld_spins": {"In66": 0.26, "In61": 0.19, "As77": 0.06, "As49": 0.04}, "hyperfine_couplings_MHz": [{"atom": "In66", "isotope": "In-115", "isotropic": 1006.7, "principal_values": [927.1, 934.8, 1158.3]}, {"atom": "In61", "isotope": "In-115", "isotropic": 430.9, "principal_values": [371.5, 377.2, 543.9]}, {"atom": "As68", "isotope": "As-75", "isotropic": 494.3, "principal_values": [487.9, 495.1, 499.8]}, {"atom": "As77", "isotope": "As-75", "isotropic": 29.0, "principal_values": [7.6, 9.3, 70.1]}], "localised_orbitals": [{"eV": 0.19, "spin": "down", "filling": 0.0, "share_on_the_near_atoms": 0.56, "largest_shares": {"In66": 0.2, "In61": 0.17, "As77": 0.04, "As68": 0.04}}, {"eV": 1.07, "spin": "down", "filling": 0.0, "share_on_the_near_atoms": 0.49, "largest_shares": {"As68": 0.1, "In61": 0.06, "In66": 0.05, "As55": 0.04}}, {"eV": 1.24, "spin": "up", "filling": 0.0, "share_on_the_near_atoms": 0.54, "largest_shares": {"As68": 0.12, "Ga82": 0.07, "As57": 0.05, "As55": 0.04}}], "included_correction_for_periodic_images_eV": 0.16, "near_atoms_angstrom": {"As68": [0.17, -0.02, 0.03], "As55": [-1.33, 1.98, -0.07], "As57": [-1.33, -2.02, -0.05], "As45": [1.31, -0.02, -2.17], "In72": [-2.93, 2.0, 2.05], "Ga59": [0.07, 4.11, -0.02], "In67": [-2.94, -2.01, 2.06], "In66": [3.03, 1.88, 2.09], "Ga58": [0.06, -4.15, -0.05], "In43": [-2.95, 2.04, -2.18], "In46": [-2.98, -2.07, -2.12], "In37": [2.95, 2.07, -2.15], "In40": [2.95, -2.1, -2.14], "In61": [3.08, -2.0, 2.06], "Ga34": [-0.07, -0.02, -4.26], "Ga82": [-0.25, 0.02, 4.64], "As71": [1.42, 4.02, 2.08], "As70": [1.41, -4.07, 2.02], "As79": [-1.4, -2.05, 4.18], "As83": [-1.4, 2.11, 4.19], "As31": [-1.42, -2.11, -4.2], "As49": [4.53, 2.04, -0.05], "As51": [4.57, -2.07, -0.07], "As93": [1.51, 0.01, 6.28], "As77": [4.62, 2.04, 4.18], "As73": [4.62, -2.09, 4.16]}}, "change of HSE06's formation energy in a cell of twice the area, eV": 0.01}, {"charge": "+1", "formation_energy_eV": {"HSE06": 2.7, "HISS": 3.01, "r²SCAN": 2.87}, "in_HSE06": {"net_spin_moment_mu_B": 0, "atoms": [{"atom": "As55", "bonds_angstrom": {"As57": 2.47, "Ga59": 2.48, "In43": 2.665, "In72": 2.67}, "bond_angles_degrees": [103.5, 106.7, 107.2, 111.2, 111.4, 116.0], "iao_charge": -0.1, "iao_charge_in_the_clean_stack": -0.17}, {"atom": "As68", "bonds_angstrom": {"As57": 2.494, "Ga82": 2.54, "In66": 2.63, "In61": 2.655}, "bond_angles_degrees": [104.6, 107.4, 108.7, 108.8, 111.9, 115.2], "iao_charge": -0.1, "iao_charge_in_the_clean_stack": -0.17}, {"atom": "As57", "bonds_angstrom": {"As55": 2.47, "As45": 2.494, "As68": 2.494}, "bond_angles_degrees": [103.7, 104.4, 107.8], "iao_charge": 0.13, "iao_charge_in_the_clean_stack": -0.17}, {"atom": "As45", "bonds_angstrom": {"As57": 2.494, "Ga34": 2.521, "In37": 2.633, "In40": 2.647}, "bond_angles_degrees": [105.2, 107.7, 108.4, 108.8, 110.7, 115.6], "iao_charge": -0.1, "iao_charge_in_the_clean_stack": -0.17}, {"atom": "In46", "bonds_angstrom": {"As41": 2.675, "As39": 2.687, "As31": 2.745, "In67": 2.989}, "bond_angles_degrees": [97.5, 97.6, 98.3, 100.8, 102.8, 150.2], "iao_charge": 0.11, "iao_charge_in_the_clean_stack": 0.24}, {"atom": "Ga58", "bonds_angstrom": {"As70": 2.401, "As47": 2.406, "As60": 2.408}, "bond_angles_degrees": [117.3, 118.0, 119.1], "iao_charge": 0.21, "iao_charge_in_the_clean_stack": 0.1}, {"atom": "In67", "bonds_angstrom": {"As64": 2.651, "As62": 2.664, "As79": 2.723, "In46": 2.989}, "bond_angles_degrees": [97.1, 99.5, 100.2, 101.1, 102.3, 148.6], "iao_charge": 0.12, "iao_charge_in_the_clean_stack": 0.24}], "distances_across_the_defect_angstrom": {"As55–As57": 2.47, "As57–As45": 2.49, "As68–As57": 2.49, "As55–As68": 3.9, "As55–As45": 3.92, "As68–As45": 4.03}, "new_bonds_angstrom": {"As45–As57": 2.49, "In46–In67": 2.99, "As55–As57": 2.47, "As57–As68": 2.49}, "broken_bonds_angstrom": {"In46–As57": 3.74, "As57–Ga58": 4.54, "As57–In67": 3.8}, "largest_move_of_a_host_atom_angstrom": {"within 5 Å": 2.4, "beyond": 0.24}, "localised_orbitals": [{"eV": 1.21, "spin": "both", "filling": 0.0, "share_on_the_near_atoms": 0.46, "largest_shares": {"As57": 0.1, "Ga58": 0.08, "As45": 0.06, "Ga8": 0.04}}], "included_correction_for_periodic_images_eV": 0.05, "near_atoms_angstrom": {"As57": [-0.05, -0.08, -0.01], "As55": [-1.28, 2.06, 0.0], "As68": [1.41, 0.07, 2.01], "As45": [1.43, 0.06, -2.02], "In46": [-2.82, -2.13, -1.46], "In67": [-2.86, -2.11, 1.53], "Ga34": [-0.01, -0.04, -4.08], "Ga82": [-0.06, -0.02, 4.09], "In43": [-2.92, 2.01, -2.1], "Ga59": [0.11, 4.12, 0.0], "In72": [-2.94, 2.01, 2.09], "In61": [3.01, -2.05, 2.0], "In40": [3.02, -2.05, -2.03], "In66": [3.04, 2.13, 2.07], "In37": [3.04, 2.14, -2.11], "As31": [-1.42, -2.1, -3.82], "Ga58": [0.27, -4.6, -0.04], "As79": [-1.48, -2.04, 3.88], "As70": [1.38, -4.13, 2.04], "As47": [1.42, -4.14, -2.1], "As39": [-4.47, -0.08, -2.0], "As62": [-4.5, -0.08, 2.06], "As60": [-1.39, 6.11, -0.03], "As64": [-4.49, -4.16, 1.96], "As41": [-4.48, -4.14, -2.06]}}, "change of HSE06's formation energy in a cell of twice the area, eV": 0.05, "higher_forms_without_the_electronic_search": {"r²SCAN": [{"eV_higher": 0.12, "net_spin_moment_mu_B": 0, "new_bonds_angstrom": {"As45–As68": 2.48, "As55–As68": 2.52, "As57–As68": 2.52, "In61–In66": 3.07}, "broken_bonds_angstrom": {"In61–As68": 3.81, "In66–As68": 3.8, "As68–Ga82": 4.63}}, {"eV_higher": 0.21, "net_spin_moment_mu_B": 0, "new_bonds_angstrom": {"In43–In72": 3.01, "As45–As55": 2.51, "As55–As57": 2.48, "As55–As68": 2.5}, "broken_bonds_angstrom": {"In43–As55": 3.78, "As55–Ga59": 4.57, "As55–In72": 3.79}}]}}, {"charge": "0", "formation_energy_eV": {"HSE06": 3.52, "HISS": 4.04, "r²SCAN": 3.43}, "in_HSE06": {"net_spin_moment_mu_B": 1, "atoms": [{"atom": "As55", "bonds_angstrom": {"As57": 2.474, "Ga59": 2.492, "In43": 2.664, "In72": 2.666}, "bond_angles_degrees": [102.2, 105.4, 107.0, 110.8, 112.2, 117.8], "iao_charge": -0.1, "iao_charge_in_the_clean_stack": -0.17}, {"atom": "As68", "bonds_angstrom": {"As57": 2.495, "Ga82": 2.53, "In66": 2.633, "In61": 2.664}, "bond_angles_degrees": [106.0, 106.7, 108.5, 108.5, 111.6, 115.2], "iao_charge": -0.1, "iao_charge_in_the_clean_stack": -0.17}, {"atom": "As57", "bonds_angstrom": {"As55": 2.474, "As68": 2.495, "As45": 2.5}, "bond_angles_degrees": [103.1, 104.1, 106.9], "iao_charge": 0.14, "iao_charge_in_the_clean_stack": -0.17}, {"atom": "As45", "bonds_angstrom": {"As57": 2.5, "Ga34": 2.513, "In37": 2.632, "In40": 2.657}, "bond_angles_degrees": [106.4, 107.0, 108.2, 108.8, 110.3, 115.9], "iao_charge": -0.1, "iao_charge_in_the_clean_stack": -0.17}, {"atom": "Ga58", "bonds_angstrom": {"As47": 2.486, "As60": 2.489, "As70": 2.525}, "bond_angles_degrees": [103.7, 106.0, 109.0], "iao_charge": -0.01, "iao_charge_in_the_clean_stack": 0.1}, {"atom": "In46", "bonds_angstrom": {"As41": 2.708, "As31": 2.767, "As39": 2.811, "In67": 2.992}, "bond_angles_degrees": [91.2, 91.9, 96.0, 96.2, 103.6, 158.6], "iao_charge": 0.11, "iao_charge_in_the_clean_stack": 0.24}, {"atom": "In67", "bonds_angstrom": {"As62": 2.644, "As64": 2.645, "As79": 2.701, "In46": 2.992}, "bond_angles_degrees": [97.5, 100.2, 102.6, 103.1, 106.4, 141.6], "iao_charge": 0.14, "iao_charge_in_the_clean_stack": 0.24}], "distances_across_the_defect_angstrom": {"As55–As57": 2.47, "As68–As57": 2.49, "As57–As45": 2.5, "As55–As68": 3.89, "As55–As45": 3.92, "As68–As45": 4.01}, "new_bonds_angstrom": {"As45–As57": 2.5, "In46–In67": 2.99, "As55–As57": 2.47, "As57–As68": 2.49}, "broken_bonds_angstrom": {"In46–As57": 3.6, "As57–Ga58": 4.04, "As57–In67": 3.84}, "largest_move_of_a_host_atom_angstrom": {"within 5 Å": 2.37, "beyond": 0.26}, "hirshfeld_spins": {"Ga58": 0.26, "In67": 0.09, "As47": 0.07, "In46": 0.06}, "hyperfine_couplings_MHz": [{"atom": "Ga58", "isotope": "Ga-69", "isotropic": 1625.3, "principal_values": [1571.3, 1575.3, 1729.2]}, {"atom": "In67", "isotope": "In-115", "isotropic": 924.5, "principal_values": [891.8, 901.6, 980.0]}, {"atom": "In46", "isotope": "In-115", "isotropic": -282.8, "principal_values": [-306.6, -298.2, -243.5]}, {"atom": "As47", "isotope": "As-75", "isotropic": 129.0, "principal_values": [107.5, 110.4, 169.1]}], "localised_orbitals": [{"eV": 0.45, "spin": "up", "filling": 1.0, "share_on_the_near_atoms": 0.46, "largest_shares": {"Ga58": 0.2, "In67": 0.09, "As47": 0.06, "In46": 0.06}}, {"eV": 1.06, "spin": "down", "filling": 0.0, "share_on_the_near_atoms": 0.48, "largest_shares": {"Ga58": 0.19, "In67": 0.08, "In46": 0.06, "As47": 0.05}}, {"eV": 1.49, "spin": "up", "filling": 0.0, "share_on_the_near_atoms": 0.44, "largest_shares": {"As57": 0.1, "As68": 0.06, "In67": 0.05, "In46": 0.05}}], "included_correction_for_periodic_images_eV": 0.0, "near_atoms_angstrom": {"As57": [-0.08, -0.09, -0.01], "As68": [1.38, 0.08, 2.0], "As55": [-1.28, 2.08, -0.01], "As45": [1.42, 0.05, -2.01], "In46": [-2.61, -2.27, -1.33], "In67": [-2.93, -2.06, 1.64], "Ga82": [-0.08, 0.0, 4.06], "Ga34": [-0.01, -0.04, -4.07], "In43": [-2.94, 1.96, -2.09], "In61": [2.94, -2.09, 1.99], "Ga58": [-0.18, -4.12, -0.17], "In72": [-2.96, 2.03, 2.06], "Ga59": [0.08, 4.16, 0.0], "In40": [2.99, -2.09, -2.06], "In66": [3.02, 2.14, 2.04], "In37": [3.02, 2.14, -2.11], "As31": [-1.4, -2.11, -3.81], "As79": [-1.49, -2.03, 3.92], "As70": [1.26, -4.1, 1.91], "As39": [-4.4, -0.2, -1.97], "As47": [1.4, -4.16, -2.09], "As62": [-4.56, -0.03, 2.08], "As60": [-1.36, 6.15, -0.04], "As41": [-4.44, -4.14, -2.03], "As64": [-4.51, -4.16, 1.96]}}, "change of HSE06's formation energy in a cell of twice the area, eV": 0.03, "higher_forms_without_the_electronic_search": {"HSE06": [{"eV_higher": 0.2, "net_spin_moment_mu_B": 1, "new_bonds_angstrom": {"In46–In67": 3.02, "As55–As57": 2.46, "As57–As68": 2.46}, "broken_bonds_angstrom": {"In46–As57": 3.72, "As57–Ga58": 4.48, "As57–In67": 3.25}}], "r²SCAN": [{"eV_higher": 0.1, "net_spin_moment_mu_B": 1, "new_bonds_angstrom": {"In37–In40": 3.1, "As45–As55": 2.52, "As45–As57": 2.52, "As45–As68": 2.48}, "broken_bonds_angstrom": {"Ga34–As45": 4.11, "In37–As45": 3.9, "In40–As45": 3.7}}, {"eV_higher": 0.14, "net_spin_moment_mu_B": 1, "new_bonds_angstrom": {"In43–In72": 2.98, "As45–As55": 2.51, "As55–As57": 2.49, "As55–As68": 2.5}, "broken_bonds_angstrom": {"In43–As55": 3.74, "As55–Ga59": 4.05, "As55–In72": 3.75}}, {"eV_higher": 0.17, "net_spin_moment_mu_B": 1, "new_bonds_angstrom": {"In46–In67": 3.02, "As55–As57": 2.47, "As57–As68": 2.47}, "broken_bonds_angstrom": {"In46–As57": 3.72, "As57–Ga58": 4.46, "As57–In67": 3.23}}, {"eV_higher": 0.35, "net_spin_moment_mu_B": 1, "new_bonds_angstrom": {"As45–As68": 2.48, "As55–As68": 2.48, "In61–In66": 3.09}, "broken_bonds_angstrom": {"In61–As68": 3.72, "In66–As68": 3.24, "As68–Ga82": 4.55}}]}}, {"charge": "−1", "formation_energy_eV": {"HSE06": 4.1, "HISS": 4.72, "r²SCAN": 3.65}, "in_HSE06": {"net_spin_moment_mu_B": 2, "atoms": [{"atom": "As55", "bonds_angstrom": {"Ga59": 2.461, "In43": 2.612, "In72": 2.631}, "bond_angles_degrees": [102.2, 107.6, 109.9], "iao_charge": -0.14, "iao_charge_in_the_clean_stack": -0.17}, {"atom": "As68", "bonds_angstrom": {"Ga82": 2.477, "In61": 2.623, "In66": 2.631}, "bond_angles_degrees": [104.4, 112.8, 113.9], "iao_charge": -0.09, "iao_charge_in_the_clean_stack": -0.17}, {"atom": "As57", "bonds_angstrom": {"Ga58": 2.457, "In67": 2.6, "In46": 2.619}, "bond_angles_degrees": [95.8, 100.5, 103.7], "iao_charge": -0.23, "iao_charge_in_the_clean_stack": -0.17}, {"atom": "As45", "bonds_angstrom": {"Ga34": 2.449, "In37": 2.596, "In40": 2.627}, "bond_angles_degrees": [97.6, 101.5, 101.9], "iao_charge": -0.22, "iao_charge_in_the_clean_stack": -0.17}], "distances_across_the_defect_angstrom": {"As55–As45": 3.61, "As57–As45": 3.62, "As68–As57": 3.7, "As55–As57": 3.9, "As55–As68": 4.03, "As68–As45": 4.09}, "new_bonds_angstrom": {"H110–Al204": 1.9}, "largest_move_of_a_host_atom_angstrom": {"within 5 Å": 0.32, "beyond": 1.13}, "hirshfeld_spins": {"As68": 0.54, "As55": 0.4, "As45": 0.1, "As57": 0.1}, "hyperfine_couplings_MHz": [{"atom": "As68", "isotope": "As-75", "isotropic": 142.5, "principal_values": [50.3, 57.2, 320.1]}, {"atom": "As55", "isotope": "As-75", "isotropic": 174.4, "principal_values": [105.4, 108.9, 308.8]}, {"atom": "As45", "isotope": "As-75", "isotropic": 123.8, "principal_values": [108.1, 108.7, 154.5]}, {"atom": "As57", "isotope": "As-75", "isotropic": 101.0, "principal_values": [88.4, 91.5, 123.3]}], "localised_orbitals": [{"eV": -0.32, "spin": "up", "filling": 1.0, "share_on_the_near_atoms": 0.5, "largest_shares": {"As57": 0.2, "As45": 0.07, "As68": 0.05, "As60": 0.04}}, {"eV": -0.19, "spin": "down", "filling": 1.0, "share_on_the_near_atoms": 0.43, "largest_shares": {"As57": 0.14, "As45": 0.11, "As105": 0.04, "In67": 0.03}}, {"eV": 0.38, "spin": "down", "filling": 0.0, "share_on_the_near_atoms": 0.61, "largest_shares": {"As55": 0.18, "As68": 0.15, "As45": 0.07, "As57": 0.04}}, {"eV": 0.59, "spin": "down", "filling": 0.0, "share_on_the_near_atoms": 0.67, "largest_shares": {"As68": 0.28, "As55": 0.15}}], "included_correction_for_periodic_images_eV": 0.05, "near_atoms_angstrom": {"As45": [1.13, 0.04, -1.88], "As57": [-1.17, -1.91, 0.11], "As55": [-1.3, 1.98, -0.05], "As68": [1.3, -0.13, 2.2], "In46": [-2.86, -2.07, -1.88], "In40": [2.82, -1.97, -2.08], "In66": [2.89, 1.97, 2.03], "In72": [-2.95, 1.92, 2.0], "Ga34": [0.05, 0.01, -4.08], "In37": [2.85, 1.96, -2.18], "Ga59": [-0.04, 4.1, -0.04], "Ga58": [-0.11, -4.12, -0.02], "In43": [-2.94, 2.04, -2.08], "In67": [-2.95, -2.19, 1.99], "In61": [2.92, -2.18, 2.07], "Ga82": [-0.12, -0.15, 4.23], "As31": [-1.41, -2.06, -4.09]}}, "change of HSE06's formation energy in a cell of twice the area, eV": -0.01, "higher_forms_without_the_electronic_search": {"HSE06": [{"eV_higher": 0.13, "net_spin_moment_mu_B": 0}, {"eV_higher": 0.16, "net_spin_moment_mu_B": 0, "new_bonds_angstrom": {"As45–As57": 2.51, "In46–Ga58": 2.77, "In46–In67": 2.9, "As55–As57": 2.47, "As57–As68": 2.5}, "broken_bonds_angstrom": {"As39–In46": 3.11, "In46–As57": 3.41, "As57–Ga58": 4.0, "As57–In67": 3.8}}], "r²SCAN": [{"eV_higher": 0.05, "net_spin_moment_mu_B": 2}, {"eV_higher": 0.29, "net_spin_moment_mu_B": 0, "new_bonds_angstrom": {"Ga34–In40": 2.86, "In37–In40": 2.96, "As45–As55": 2.52, "As45–As57": 2.53, "As45–As68": 2.49}, "broken_bonds_angstrom": {"Ga34–As45": 4.02, "In37–As45": 3.83, "In40–As45": 3.57}}, {"eV_higher": 0.33, "net_spin_moment_mu_B": 0, "new_bonds_angstrom": {"In43–Ga59": 2.83, "In43–In72": 2.91, "As45–As55": 2.54, "As55–As57": 2.49, "As55–As68": 2.51, "H110–Al204": 1.92}, "broken_bonds_angstrom": {"In43–As55": 3.51, "As55–Ga59": 3.96, "As55–In72": 3.76}}, {"eV_higher": 0.4, "net_spin_moment_mu_B": 0, "new_bonds_angstrom": {"In46–Ga58": 3.04, "As55–As57": 2.5, "As57–As68": 2.5}, "broken_bonds_angstrom": {"In46–As57": 3.47, "As57–Ga58": 3.87}}, {"eV_higher": 0.48, "net_spin_moment_mu_B": 0, "new_bonds_angstrom": {"As55–As68": 2.57, "As57–As68": 2.58, "In61–In66": 3.15}, "broken_bonds_angstrom": {"In61–As68": 3.45, "In66–As68": 3.38}}, {"eV_higher": 0.58, "net_spin_moment_mu_B": 0, "new_bonds_angstrom": {"As55–As57": 2.6}, "broken_bonds_angstrom": {"As55–Ga59": 4.12}}]}}, {"charge": "−2", "formation_energy_eV": {"HSE06": 4.34, "HISS": 5.08, "r²SCAN": 3.69}, "in_HSE06": {"net_spin_moment_mu_B": 1, "atoms": [{"atom": "As55", "bonds_angstrom": {"Ga59": 2.46, "In72": 2.62, "In43": 2.621}, "bond_angles_degrees": [103.4, 109.1, 109.9], "iao_charge": -0.11, "iao_charge_in_the_clean_stack": -0.17}, {"atom": "As68", "bonds_angstrom": {"Ga82": 2.444, "In66": 2.596, "In61": 2.623}, "bond_angles_degrees": [96.6, 102.9, 104.0], "iao_charge": -0.23, "iao_charge_in_the_clean_stack": -0.17}, {"atom": "As57", "bonds_angstrom": {"Ga58": 2.446, "In46": 2.587, "In67": 2.598}, "bond_angles_degrees": [97.0, 101.2, 103.6], "iao_charge": -0.23, "iao_charge_in_the_clean_stack": -0.17}, {"atom": "As45", "bonds_angstrom": {"Ga34": 2.434, "In37": 2.598, "In40": 2.611}, "bond_angles_degrees": [96.8, 101.8, 102.3], "iao_charge": -0.23, "iao_charge_in_the_clean_stack": -0.17}], "distances_across_the_defect_angstrom": {"As68–As57": 3.53, "As57–As45": 3.58, "As55–As68": 3.67, "As55–As45": 3.7, "As68–As45": 3.77, "As55–As57": 3.93}, "largest_move_of_a_host_atom_angstrom": {"within 5 Å": 0.33, "beyond": 0.1}, "hirshfeld_spins": {"As55": 0.42}, "hyperfine_couplings_MHz": [{"atom": "As55", "isotope": "As-75", "isotropic": 351.1, "principal_values": [204.1, 205.1, 644.0]}, {"atom": "As68", "isotope": "As-75", "isotropic": 151.9, "principal_values": [135.8, 136.5, 183.3]}, {"atom": "As45", "isotope": "As-75", "isotropic": 108.8, "principal_values": [96.8, 97.5, 132.0]}, {"atom": "As60", "isotope": "As-75", "isotropic": 5.5, "principal_values": [-13.5, -12.9, 43.0]}], "localised_orbitals": [{"eV": 0.01, "spin": "up", "filling": 1.0, "share_on_the_near_atoms": 0.4, "largest_shares": {"As68": 0.12, "As57": 0.07, "As105": 0.06, "As45": 0.05}}, {"eV": 0.01, "spin": "down", "filling": 1.0, "share_on_the_near_atoms": 0.51, "largest_shares": {"As57": 0.16, "As45": 0.13, "In67": 0.04, "In37": 0.03}}, {"eV": 0.05, "spin": "down", "filling": 1.0, "share_on_the_near_atoms": 0.48, "largest_shares": {"As68": 0.16, "As57": 0.11, "As105": 0.04, "In46": 0.04}}, {"eV": 0.1, "spin": "up", "filling": 1.0, "share_on_the_near_atoms": 0.41, "largest_shares": {"As55": 0.1, "As68": 0.07, "As57": 0.06, "As45": 0.04}}, {"eV": 0.72, "spin": "down", "filling": 0.0, "share_on_the_near_atoms": 0.66, "largest_shares": {"As55": 0.35}}], "included_correction_for_periodic_images_eV": 0.2, "near_atoms_angstrom": {"As68": [1.11, 0.05, 1.87], "As45": [1.13, 0.03, -1.9], "As57": [-1.21, -1.87, 0.03], "As55": [-1.32, 2.06, 0.0], "In61": [2.82, -1.94, 2.03], "In40": [2.83, -1.94, -2.1], "In66": [2.86, 1.95, 2.09], "Ga82": [0.02, 0.0, 4.06], "In46": [-2.91, -2.09, -1.91], "Ga58": [-0.13, -4.07, -0.03], "In37": [2.85, 1.96, -2.14], "Ga34": [0.06, 0.0, -4.09], "In67": [-2.92, -2.09, 1.97], "In43": [-2.93, 2.04, -2.07], "In72": [-2.96, 2.03, 2.05], "Ga59": [-0.03, 4.15, 0.0], "As31": [-1.42, -2.05, -4.11]}}, "change of HSE06's formation energy in a cell of twice the area, eV": 0.08, "higher_forms_without_the_electronic_search": {"r²SCAN": [{"eV_higher": 1.28, "net_spin_moment_mu_B": 1, "new_bonds_angstrom": {"Ga34–In40": 2.89, "In37–In40": 2.95, "As45–As57": 2.48, "As45–As68": 2.49}, "broken_bonds_angstrom": {"Ga34–As45": 3.85, "In37–As45": 3.8}}]}}, {"charge": "−3", "formation_energy_eV": {"HSE06": 4.72, "HISS": 5.69, "r²SCAN": 4.05}, "in_HSE06": {"net_spin_moment_mu_B": 0, "atoms": [{"atom": "As55", "bonds_angstrom": {"Ga59": 2.445, "In43": 2.593, "In72": 2.598}, "bond_angles_degrees": [96.5, 101.3, 102.7], "iao_charge": -0.23, "iao_charge_in_the_clean_stack": -0.17}, {"atom": "As68", "bonds_angstrom": {"Ga82": 2.438, "In61": 2.595, "In66": 2.595}, "bond_angles_degrees": [97.8, 104.1, 104.4], "iao_charge": -0.23, "iao_charge_in_the_clean_stack": -0.17}, {"atom": "As57", "bonds_angstrom": {"Ga58": 2.444, "In46": 2.589, "In67": 2.6}, "bond_angles_degrees": [96.2, 101.2, 103.2], "iao_charge": -0.23, "iao_charge_in_the_clean_stack": -0.17}, {"atom": "As45", "bonds_angstrom": {"Ga34": 2.426, "In40": 2.591, "In37": 2.594}, "bond_angles_degrees": [98.2, 101.8, 103.4], "iao_charge": -0.23, "iao_charge_in_the_clean_stack": -0.17}], "distances_across_the_defect_angstrom": {"As68–As57": 3.51, "As55–As45": 3.55, "As55–As68": 3.58, "As57–As45": 3.6, "As55–As57": 3.72, "As68–As45": 3.81}, "new_bonds_angstrom": {"H110–Al204": 1.88}, "largest_move_of_a_host_atom_angstrom": {"within 5 Å": 0.35, "beyond": 1.14}, "localised_orbitals": [{"eV": 0.15, "spin": "both", "filling": 1.0, "share_on_the_near_atoms": 0.51, "largest_shares": {"As45": 0.14, "As57": 0.14, "In67": 0.04, "In37": 0.03}}, {"eV": 0.21, "spin": "both", "filling": 1.0, "share_on_the_near_atoms": 0.52, "largest_shares": {"As68": 0.17, "As57": 0.11, "In46": 0.04, "In66": 0.04}}, {"eV": 0.42, "spin": "both", "filling": 1.0, "share_on_the_near_atoms": 0.52, "largest_shares": {"As55": 0.17, "As68": 0.07, "As45": 0.06, "As57": 0.04}}], "included_correction_for_periodic_images_eV": 0.4, "near_atoms_angstrom": {"As55": [-1.23, 1.82, -0.01], "As68": [1.11, -0.08, 1.91], "As45": [1.13, -0.03, -1.9], "As57": [-1.24, -1.9, 0.05], "In66": [2.8, 1.88, 2.08], "In37": [2.81, 1.93, -2.14], "Ga59": [-0.19, 4.03, -0.01], "In61": [2.81, -2.03, 2.08], "In40": [2.82, -1.99, -2.11], "In72": [-2.97, 2.0, 1.92], "Ga34": [0.03, -0.01, -4.06], "Ga82": [-0.02, -0.1, 4.07], "In46": [-2.95, -2.1, -1.89], "In43": [-2.93, 2.06, -1.95], "Ga58": [-0.18, -4.1, -0.02], "In67": [-2.98, -2.14, 1.97], "As31": [-1.45, -2.07, -4.1]}}, "change of HSE06's formation energy in a cell of twice the area, eV": -0.04}], "agreement_of_the_functionals": {"formation_energies_of_one_sign": "7 of 7"}, "run_times": ["r²SCAN relaxation in our DFT code (262 atoms): 150 s on 16 vCPUs (AMD EPYC).", "search of the defect's forms with the learned potential PET-MAD, 2 runs (261 atoms): 255 to 558 s each on 16 vCPUs (AMD EPYC).", "r²SCAN single point with a search for lower states in our DFT code (262 atoms): 126 s on 32 vCPUs (AMD EPYC).", "r²SCAN rough single points on the proposed forms in our DFT code, 8 runs (261 atoms): 135 to 374 s each on 16 vCPUs (AMD EPYC, AMD EPYC 9755, Intel Xeon, Intel Xeon 6975P-C).", "r²SCAN relaxation in our DFT code, 67 runs (261 to 262 atoms): 14 to 50 s each on one H100.", "relaxations with a learned potential, and not DFT, 11 runs (261 atoms): 5 to 11 s each on one shared H100.", "r²SCAN single point with a search for lower states in our DFT code, 7 runs (261 atoms): 16 to 22 s each on one H100.", "HSE06 relaxation in our DFT code, 2 runs (262 to 524 atoms): 30 to 64 s each on one H200.", "HSE06 single point with a search for lower states in our DFT code (262 atoms): 59 s on one H200.", "HSE06 relaxation in our DFT code, 18 runs (261 to 523 atoms): 22 to 221 s each on one H100.", "HSE06 single point with a search for lower states in our DFT code, 17 runs (261 atoms): 54 to 101 s each on one H100.", "HISS single point with a search for lower states in our DFT code, 8 runs (261 to 262 atoms): 71 to 111 s each on one H100.", "TASK single point with a search for lower states in our DFT code, 7 runs (261 atoms): 16 to 37 s each on one H100.", "TASK single point with a search for lower states in our DFT code (262 atoms): 118 s on 32 vCPUs (AMD EPYC)."]}